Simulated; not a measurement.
{"formula": "Ca2CuSb2", "space_group": "Cmc2_1", "property": "Mössbauer parameters", "of": {"nucleus": "121Sb"}, "method": {"name": "r²SCAN+rVV10", "program": "dft", "known_error": "In our tests its isomer shifts missed 16 measured ones by 0.5 mm/s on average, and its quadrupole couplings missed 83 measured ones of various elements, three of them Sb's, by 10% in the median."}, "notes": ["The parameters are for atoms at rest. Velocities are for the γ ray of 37.13 keV. The coupling is eQVzz, for the ground level's tabulated quadrupole moment Q of −543 mb (Stone, IAEA, INDC(NDS)-0833, 2021). A site's number counts its element's sites in the structure's order.", "The isomer shift is against InSb, from the density at the nucleus by a straight line that is fitted to the measured shifts of 16 sites. In our tests that line put InSb itself at +0.47 mm/s, and not at zero. How well it ranks similar crystals hasn't been tested.", "Spin–orbit coupling is left out, which can move the gradients at and beside Sb. In our tests it moved some heavy elements' by next to nothing, and Bi's in Bi₂Se₃ by over half.", "Where the asymmetry is near 1, the signs and Vzz's axis say little."], "values": {"sites": {"Sb1": {"isomer_shift_mm_per_s": 1.19, "quadrupole_coupling_mm_per_s": 4.2, "Vzz_1e21_V_per_m2": -9.58, "asymmetry": 0.04, "Vzz_axis": "at 75° to its shortest bond (to Cu)"}, "Sb2": {"isomer_shift_mm_per_s": 0.89, "quadrupole_coupling_mm_per_s": -7.38, "Vzz_1e21_V_per_m2": 16.8, "asymmetry": 0.83, "Vzz_axis": "at 31° to its shortest bond (to Cu)"}}, "mean_isomer_shift_mm_per_s": 1.04}, "structure": {"cell": {"a": 4.518, "b": 16.514, "c": 7.139}, "sites": [["Ca", "4a", 0, 0.016, 0], ["Ca", "4a", 0, 0.2088, 0.2839], ["Cu", "4a", 0, 0.4129, 0.1554], ["Sb", "4a", 0, 0.1618, 0.7316], ["Sb", "4a", 0, 0.4308, 0.7793]], "relaxed_in": "r²SCAN+rVV10", "starting_structure": "a calculated one from the Open Quantum Materials Database"}, "ground_state": {"method": "r²SCAN+rVV10", "program": "dft", "energy_above_hull_meV_per_atom": 96, "magnetic_order": "none"}, "notes_on_the_results": {"notes": ["By Löwdin's projections, Sb1's valence shell holds 1.62 s and 4.18 p electrons, of which the p orbital along the axis of Vzz holds 1.44 electrons, and the two across it 1.37 each on average; Sb2's valence shell holds 1.59 s and 4.04 p electrons, of which the p orbital along the axis of Vzz holds 1.25 electrons, and the two across it 1.39 each on average. These counts move charge from anions to cations, so they compare only between sites with like neighbours, and to about 0.03 electron. In our tests an imbalance of under 0.2 electron followed the gradient poorly. In a few test crystals an s electron was worth about −19 mm/s of shift, and a p electron +1."]}, "run_times": {"this_property": ["r²SCAN+rVV10 single point with electric field gradients, 2 runs (10 atoms): 38 s (756 k-points) and 52 s (1,512 k-points) on 16 vCPUs (Intel Xeon).", "r²SCAN+rVV10 single point (10 atoms, 360 k-points): 20 s on 16 vCPUs (AMD EPYC).", "Together these used 29 vCPU-minutes."]}}